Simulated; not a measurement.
{"formula": "HgTe", "space_group": "F-43m", "property": "formation and cohesive energy", "units": {"formation energy": "eV per atom", "cohesive energy": "eV per atom"}, "notes": ["The measured volume is a single paper's, mostly at room temperature, and other papers' can differ from it by 1 or 2%.", "These energies are for 0 K, without zero-point motion, and without spin–orbit coupling unless their method names it.", "The starting structure is a measured one from the Crystallography Open Database, with 2 atoms in the primitive cell.", "A method without structure_from relaxed the crystal itself. Its time sums all of its runs on this crystal, with any search of magnetic orders. A method with structure_from starts from that ground state, whose runs its time leaves out, and so does one with relaxed_again_from, which then relaxes the crystal by its own method. Runs on elements and free atoms, which many crystals share, are mostly left out too. Machines differ, so like runs' times can differ severalfold. K-points are counted before symmetry."], "calculated": {"the local density approximation": [{"method": "LDA", "program": "our DFT code", "notes": ["Its PAW files were made for PBE, and in tests two programs' LDA formation energies typically differed by 0.01 eV per atom, and by 0.02 in oxides."], "values": {"formation energy": -0.128}, "volume_above_measured_percent": -1.2, "vCPU_hours": 0.14, "longest_run": "Our DFT code, LDA relaxation (2 atoms, 15×15×15 k-mesh, 4 steps): 48 s on 4 vCPUs (Intel Xeon)"}], "GGAs": [{"method": "AM05", "program": "VASP 6.6.1", "values": {"formation energy": -0.188}, "volume_above_measured_percent": 3.7}, {"method": "BLYP", "program": "our DFT code", "values": {"formation energy": -0.04}, "volume_above_measured_percent": 18.4, "vCPU_hours": 0.17, "longest_run": "Our DFT code, BLYP relaxation (2 atoms, 11×11×11 k-mesh, 8 steps): 67 s on 4 vCPUs (Intel Xeon)"}, {"method": "PBE", "program": "our DFT code", "values": {"formation energy": -0.168}, "volume_above_measured_percent": 9.1, "vCPU_hours": 0.073, "longest_run": "Our DFT code, PBE relaxation (2 atoms, 11×11×11 k-mesh, 5 steps): 26 s on 4 vCPUs (Intel Xeon)"}, {"method": "PBEsol", "program": "our DFT code", "values": {"formation energy": -0.145}, "volume_above_measured_percent": 2.3, "vCPU_hours": 0.12, "longest_run": "Our DFT code, PBEsol relaxation (2 atoms, 15×15×15 k-mesh, 3 steps): 38 s on 4 vCPUs (Intel Xeon)"}, {"method": "revPBE", "program": "our DFT code", "values": {"formation energy": -0.102}, "volume_above_measured_percent": 12.9, "vCPU_hours": 0.1, "longest_run": "Our DFT code, revPBE relaxation (2 atoms, 14×14×14 k-mesh, 2 steps): 21 s on 4 vCPUs (Intel Xeon)"}, {"method": "RPBE", "program": "our DFT code", "values": {"formation energy": -0.063}, "volume_above_measured_percent": 14.4, "vCPU_hours": 0.17, "longest_run": "Our DFT code, RPBE relaxation (2 atoms, 11×11×11 k-mesh, 7 steps): 1.7 min on 4 vCPUs (Intel Xeon)"}], "GGAs with dispersion forces": [{"method": "BEEF-vdW", "program": "VASP 6.6.1", "values": {"formation energy": -0.025}, "volume_above_measured_percent": 13.5, "notes_on_the_results": {"notes": ["Its formation energy is from fcc Hg (space group Fm-3m, not its usual form; BEEF-vdW hardly binds mercury, so this is a much expanded insulator, and not the metal) and trigonal Te (space group P3_121)."]}}, {"method": "optB86b-vdW", "program": "VASP 6.6.1", "values": {"formation energy": -0.074}, "volume_above_measured_percent": 5.6}, {"method": "optB88-vdW", "program": "VASP 6.6.1", "values": {"formation energy": -0.068}, "volume_above_measured_percent": 8.1}, {"method": "PBE+D3", "program": "our DFT code", "values": {"formation energy": -0.091}, "volume_above_measured_percent": 4.0, "vCPU_hours": 0.072, "longest_run": "Our DFT code, PBE+D3 relaxation (2 atoms, 11×11×11 k-mesh, 5 steps): 20 s on 4 vCPUs (Intel Xeon)"}, {"method": "rev-vdW-DF2", "program": "VASP 6.6.1", "values": {"formation energy": -0.082}, "volume_above_measured_percent": 6.3}, {"method": "revPBE+D3", "program": "our DFT code", "values": {"formation energy": -0.034}, "volume_above_measured_percent": 2.6, "vCPU_hours": 0.17, "longest_run": "Our DFT code, revPBE+D3 relaxation (2 atoms, 11×11×11 k-mesh, 5 steps): 43 s on 4 vCPUs (Intel Xeon)"}, {"method": "rVV10", "program": "VASP 6.6.1", "values": {"formation energy": -0.058}, "volume_above_measured_percent": 10.3}, {"method": "vdW-DF-cx", "program": "VASP 6.6.1", "values": {"formation energy": -0.068}, "volume_above_measured_percent": 3.7}, {"method": "vdW-DF2", "program": "VASP 6.6.1", "values": {"formation energy": 0.038}, "volume_above_measured_percent": 21.7}, {"method": "vdW-DF3-opt2", "program": "VASP 6.6.1", "values": {"formation energy": -0.078}, "volume_above_measured_percent": 5.5}], "meta-GGAs": [{"method": "LAK", "program": "VASP 6.6.1", "values": {"formation energy": -0.03}, "volume_above_measured_percent": 12.5}, {"method": "MS2", "program": "VASP 6.6.1", "values": {"formation energy": -0.16}, "volume_above_measured_percent": 1.8}, {"method": "OFR2", "program": "VASP 6.6.1", "notes": ["In our tests this functional took one or more elements, which it isn't run on, to energies that seem too low by over 0.1 eV per atom. A compound could do the same."], "values": {"formation energy": -0.164}, "volume_above_measured_percent": 2.6}, {"method": "revTPSS", "program": "VASP 6.6.1", "notes": ["In our tests this functional took one or more elements, which it isn't run on, to energies that seem too low by over 0.1 eV per atom. A compound could do the same."], "values": {"formation energy": -0.109}, "volume_above_measured_percent": 5.0}, {"method": "r²SCAN", "program": "our DFT code", "values": {"formation energy": -0.2, "cohesive energy": 1.57}, "volume_above_measured_percent": 5.3, "vCPU_hours": 0.16, "longest_run": "Our DFT code, r²SCAN relaxation (2 atoms, 14×14×14 k-mesh, 2 steps): 30 s on 4 vCPUs (Intel Xeon)"}, {"method": "r²SCAN", "program": "VASP 6.6.1", "values": {"formation energy": -0.205, "cohesive energy": 1.56}, "volume_above_measured_percent": 5.1}, {"method": "r²SCAN+D3", "program": "our DFT code", "values": {"formation energy": -0.177}, "volume_above_measured_percent": 3.4, "vCPU_hours": 0.26, "longest_run": "Our DFT code, r²SCAN+D3 relaxation (2 atoms, 11×11×11 k-mesh, 5 steps): 95 s on 4 vCPUs (Intel Xeon)"}, {"method": "r²SCAN+D4", "program": "our DFT code", "values": {"formation energy": -0.184}, "volume_above_measured_percent": 3.9, "vCPU_hours": 0.23, "longest_run": "Our DFT code, r²SCAN+D4 relaxation (2 atoms, 15×15×15 k-mesh, 3 steps): 71 s on 4 vCPUs (Intel Xeon)"}, {"method": "r²SCAN+rVV10", "program": "our DFT code", "values": {"formation energy": -0.161, "cohesive energy": 1.78}, "volume_above_measured_percent": 3.1, "vCPU_hours": 0.24, "longest_run": "Our DFT code, r²SCAN+rVV10 relaxation (2 atoms, 11×11×11 k-mesh, 7 steps): 98 s on 4 vCPUs (Intel Xeon)"}, {"method": "r²SCAN-L", "program": "VASP 6.6.1", "notes": ["In our tests this functional took one or more elements, which it isn't run on, to energies that seem too low by over 0.1 eV per atom. A compound could do the same."], "values": {"formation energy": -0.133}, "volume_above_measured_percent": 7.8}, {"method": "SCAN", "program": "VASP 6.6.1", "values": {"formation energy": -0.161}, "volume_above_measured_percent": 1.4}, {"method": "r²SCAN+rVV10, corrected for spin–orbit coupling", "program": "our DFT code", "structure_from": "r²SCAN+rVV10", "spin_orbit_shift_from": {"formation energy": "r²SCAN+rVV10+SOC in our DFT code"}, "values": {"formation energy": -0.18}, "vCPU_hours": 0.096, "longest_run": "Our DFT code, r²SCAN+rVV10+SOC single point with band energies (2 atoms, 2,000 k-points, bands at 8 k-points): 50 s on 4 vCPUs (Intel Xeon)"}, {"method": "r²SCAN, corrected for spin–orbit coupling", "program": "our DFT code", "structure_from": "r²SCAN", "spin_orbit_shift_from": {"formation energy": "r²SCAN+SOC in our DFT code"}, "values": {"formation energy": -0.22}, "vCPU_hours": 0.078, "longest_run": "Our DFT code, r²SCAN+SOC single point with density of states (2 atoms, 2,000 k-points): 56 s on 4 vCPUs (Intel Xeon)"}], "hybrid functionals": [{"method": "B3LYP", "program": "our DFT code", "values": {"formation energy": -0.157}, "volume_above_measured_percent": 12.0, "vCPU_hours": 0.73, "longest_run": "Our DFT code, B3LYP relaxation (2 atoms, 9×9×9 k-mesh, 5 steps): 2.2 min on 16 vCPUs (Intel Xeon)"}, {"method": "HSE06", "program": "our DFT code", "values": {"formation energy": -0.285}, "volume_above_measured_percent": 4.9, "vCPU_hours": 0.51, "longest_run": "Our DFT code, HSE06 relaxation (2 atoms, 9×9×9 k-mesh, 4 steps): 77 s on 16 vCPUs (Intel Xeon)"}, {"method": "HSE06+D3", "program": "our DFT code", "values": {"formation energy": -0.195}, "volume_above_measured_percent": -0.5, "vCPU_hours": 0.61, "longest_run": "Our DFT code, r²SCAN+rVV10 relaxation (2 atoms, 11×11×11 k-mesh, 7 steps): 98 s on 4 vCPUs (Intel Xeon)"}, {"method": "HSEsol", "program": "our DFT code", "values": {"formation energy": -0.267}, "volume_above_measured_percent": 0.8, "vCPU_hours": 0.63, "longest_run": "Our DFT code, HSEsol relaxation (2 atoms, 9×9×9 k-mesh, 5 steps): 1.9 min on 16 vCPUs (Intel Xeon)"}, {"method": "PBE0", "program": "our DFT code", "values": {"formation energy": -0.29}, "volume_above_measured_percent": 4.6, "vCPU_hours": 0.66, "longest_run": "Our DFT code, PBE0 relaxation (2 atoms, 9×9×9 k-mesh, 4 steps): 95 s on 16 vCPUs (Intel Xeon)"}, {"method": "r²SCAN0", "program": "our DFT code", "values": {"formation energy": -0.307}, "volume_above_measured_percent": 2.8, "vCPU_hours": 2.1, "longest_run": "Our DFT code, r²SCAN0 relaxation (2 atoms, 9×9×9 k-mesh, 6 steps): 6.7 min on 16 vCPUs (Intel Xeon)"}, {"method": "r²SCANh", "program": "our DFT code", "values": {"formation energy": -0.241}, "volume_above_measured_percent": 4.3, "vCPU_hours": 0.63, "longest_run": "Our DFT code, r²SCANh relaxation (2 atoms, 9×9×9 k-mesh, 4 steps): 1.9 min on 16 vCPUs (Intel Xeon)"}, {"method": "HSE06, corrected for spin–orbit coupling", "program": "our DFT code", "structure_from": "HSE06", "spin_orbit_shift_from": {"formation energy": "r²SCAN+SOC in our DFT code"}, "values": {"formation energy": -0.305}, "vCPU_hours": 0.038, "longest_run": "Our DFT code, r²SCAN+SOC single point with density of states (2 atoms, 2,000 k-points): 19 s on 4 vCPUs (Intel Xeon)"}]}, "notes_on_the_results": {"notes_on_several_methods": [{"methods": ["RPBE", "vdW-DF2", "LAK", "r²SCAN-L"], "note": "Its formation energy is from fcc Hg (space group Fm-3m, not its usual form) and trigonal Te (space group P3_121)."}]}}